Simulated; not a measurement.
{"formula": "EuCd2As2", "space_group": "P-3m1", "property": "Mössbauer parameters", "of": {"nucleus": "151Eu"}, "method": {"name": "r²SCAN+rVV10", "program": "dft", "known_error": "In our tests its isomer shifts missed 26 measured ones by 1.3 mm/s on average, of a range of 14."}, "notes": ["The parameters are for atoms at rest. Velocities are for the γ ray of 21.54 keV. The coupling is eQVzz, for the ground level's tabulated quadrupole moment Q of +903 mb (Stone, IAEA, INDC(NDS)-0833, 2021).", "The isomer shift is against EuF₃, from the density at the nucleus by a straight line that is fitted to the measured shifts of 26 sites. It spreads the shifts of Eu(II) about half as widely again as they are measured. For Eu(III) it has held only in oxides and a fluoride. Beside Cl and Br, r²SCAN left that ion partly divalent, and its shift 4 mm/s too low. We haven't compared this nucleus's calculated couplings with measured ones.", "Spin–orbit coupling is left out, which can move the gradients at and beside Eu. In our tests it moved some heavy elements' by next to nothing, and Bi's in Bi₂Se₃ by over half.", "The gradients are those of the magnetic state, whose order, uneven filling of the orbitals or slight distortion can give a site a gradient or an asymmetry that the structure's symmetry forbids.", "In a metal, Eu that is really trivalent or of intermediate valence can come out too nearly divalent, with a shift that is several mm/s too low.", "The remaining notes are on the crystal's structure and ground state.", "r²SCAN can make the volume of a compound of divalent Eu 5% too small."], "caution": "The crystal's structure or ground state is in some doubt; see the notes after the results.", "values": {"sites": {"Eu": {"isomer_shift_mm_per_s": -11.4, "quadrupole_coupling_mm_per_s": 2.01, "Vzz_1e21_V_per_m2": 1.6, "asymmetry": 0, "Vzz_axis": "along c"}}}, "structure": {"cell": {"a": 4.44, "c": 7.215}, "sites": [["Eu", "1a", 0, 0, 0], ["Cd", "2d", "1/3", "2/3", 0.3651], ["As", "2d", "1/3", "2/3", 0.757]], "relaxed_in": "r²SCAN+rVV10", "starting_structure": "a calculated one from the Materials Project"}, "ground_state": {"method": "r²SCAN+rVV10", "program": "dft", "energy_above_hull_meV_per_atom": 0, "magnetic_order": "ferromagnetic", "kind_of_order_is_decided_in_this_method": false}, "notes_on_the_results": {"notes": ["No hyperfine field is given, since in our tests at Eu and Gd its contact part was 3 to 8 times the whole measured field.", "The remaining notes are on the crystal's structure and ground state.", "The magnetic order is undecided, since the lowest states are too close to rank with confidence.", "r²SCAN puts europium's filled 4f states too high, which often closes a gap, and then makes its magnetic order unreliable. In that functional the crystal's electrons nearly fill whole bands, so the real one may well be a semiconductor.", "r²SCAN+rVV10 can choose the wrong magnetic order in a metal."]}, "run_times": {"this_property": ["r²SCAN+rVV10 single point with electric field gradients, 2 runs (5 atoms, spin-polarised): 29 s (1,764 k-points) and 66 s (3,600 k-points) on 16 vCPUs (AMD EPYC)."]}}